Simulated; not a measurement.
{"formula": "BaV8O16", "space_group": "P-1", "property": "surface energy and work function", "of": {"face": "(0 0 1)", "terminations": ["2 O, with 2 O at 0.18 Å and 2 V at 0.83 Å beneath it as cut", "2 O, with 2 V at 0.78 Å beneath it as cut"]}, "method": {"name": "r²SCAN on a slab", "program": "dft", "known_error": "In our r²SCAN tests on four faces of Fe and Ni, work functions were 0.25 to 1.0 eV too low, and Fe's mean surface energy matched measurement; other magnets' are untested."}, "notes": ["The slab was started in the crystal's magnetic order, and no other was tried at the face.", "The surface stress is rough: in our test on one face of a metal, it went from 0.8 to 1.9 N/m with the mesh and the thickness.", "The moments are sizes, for each element's outermost atoms, however deep those lie. Each is within a sphere whose radius is about 0.4 of its atom's shortest bond, so a change in that bond at the face changes the value by that alone.", "The cut breaks 9.9 V–O (1.84 to 1.87 Å) and 5.0 Ba–O (2.88 to 2.90 Å) bonds per nm², for the two new faces together.", "The slab's two sides differ, so its energy and stress are their means, and any pair of numbers is in the order of the terminations.", "The slab's atoms weren't shaken in DFT, so any distortion that orders the orbitals at the face may have been missed. In our tests with a U on six faces whose ions have a choice of orbitals, shaking lowered two surface energies, by 12 and 23%.", "The slab is bare and stoichiometric. A learned potential (PET-OMat) chose its cut and starting positions, from which r²SCAN relaxed it, with its middle held. A reconstruction may have been missed, and no other thickness was tried.", "The remaining notes are on the crystal's structure and ground state.", "Without a U, r²SCAN can turn an insulating oxide or halide with moments into a metal.", "r²SCAN can give a metal moments that are too large, or that the real one lacks, and can choose the wrong order."], "caution": "Some of these results are doubtful; see the notes after them.", "values": {"mean_surface_energy_J_per_m2": 0.99, "work_function_eV": [5.85, 4.63], "mean_tensile_surface_stress_averaged_over_directions_N_per_m": -0.6, "outer_atoms_move_out_from_slab_middle_A": [{"O": -0.13}, {"O": {"least": -0.01, "greatest": 0.3}}], "moment_within_spheres_of_topmost_atoms_μB": [{"V": 0.85}, {"V": 0.8}], "their_moment_within_spheres_in_the_crystal_μB": [{"V": 1.01}, {"V": 1.0}]}, "structure": {"cell": {"a": 5.67, "b": 7.239, "c": 7.242, "alpha": 87.83, "beta": 78.7, "gamma": 78.7}, "sites": [["Ba", "1a", 0, 0, 0], ["V", "2i", 0.0715, 0.524, 0.187], ["V", "2i", 0.1665, 0.8137, 0.5238], ["V", "2i", 0.3389, 0.1831, 0.4652], ["V", "2i", 0.4286, 0.4657, 0.8177], ["O", "2i", 0.0221, 0.2952, 0.6223], ["O", "2i", 0.1485, 0.0434, 0.352], ["O", "2i", 0.1691, 0.6233, 0.7054], ["O", "2i", 0.1698, 0.352, 0.9573], ["O", "2i", 0.3246, 0.6458, 0.0436], ["O", "2i", 0.3324, 0.3797, 0.2954], ["O", "2i", 0.3464, 0.9575, 0.6457], ["O", "2i", 0.4808, 0.7044, 0.3793]], "relaxed_in": "r²SCAN", "starting_structure": "a calculated one from the Alexandria database", "slab": {"atoms": 50, "thickness_A": 14.2, "surface_cell": {"a": 5.67, "b": 7.24, "gamma": 78.7}}}, "ground_state": {"method": "r²SCAN", "program": "dft", "energy_above_hull_meV_per_atom": 0, "magnetic_order": "ferromagnetic"}, "notes_on_the_results": {"notes": ["In r²SCAN+U (U = 1 eV on V) the crystal has a gap of 0.23 eV. Here it's relaxed and cut without the U, which our slabs keep only for closed shells, or for magnets with a clear gap. The slab's d or f electrons may still have settled in other orbitals than the crystal's, which isn't checked directly.", "Another cut of this face gives 0.99 J/m², as the mean of its two sides."]}, "run_times": {"this_property": ["The learned potential PET-OMat, first guess at the structure, which DFT may not use (25 atoms): 15 s on 4 vCPUs (AMD EPYC).", "The learned potential PET-OMat, screening and relaxations of candidate slabs, 4 runs: from 2.3 min (at most 96 atoms, 1 face) to 6.2 min (at most 96 atoms, 12 faces) on 16 vCPUs (AMD EPYC), summing to 14 min.", "r²SCAN relaxation in a fixed cell, 5 runs (spin-polarised, cell with vacuum): from 5.2 min (50 atoms, 35 k-points, 9 steps) to 14 min (75 atoms, 28 k-points, 14 steps) on 16 vCPUs, summing to 45 min.", "r²SCAN single point, 8 runs (spin-polarised): from 3.0 min (25 atoms, 800 k-points) to 8.0 min (75 atoms, 60 k-points, cell with vacuum) on 16 vCPUs (AMD EPYC), summing to 40 min.", "Together these used 26 vCPU-hours.", "These runs were for 5 cuts of its faces together."]}}